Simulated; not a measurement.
{"formula": "YMgInSe3", "space_group": "Cmcm", "property": "orbital make-up of the electronic states", "method": {"name": "r²SCAN+rVV10, with Löwdin's projections of the states", "program": "our DFT code", "known_error": "In our tests on 61 crystals, our DFT code and VASP agreed within 0.05 eV on a centre and 1 point on a share nine times in ten, but another choice of orbitals often changes a share by 10 to 60% of itself, and typically moves a centre by 0.1 eV, or by 0.3 for an early metal's d and 0.7 for a metal's p."}, "notes": ["Our DFT code projects the states on free atoms' orbitals, made orthogonal by Löwdin's method, and our own script averages over energy, so counts and shares are approximate.", "A shell's centre is the mean energy of the middle 80% of its filled states, over all its element's atoms, and its marks are the means around their 10% and 90% points. Its count includes its share of the bonds, so a formally empty shell has one too.", "Energies are from the valence-band top, and states are counted down to −17 eV. A shell may have gaps between its marks, so its centre is a mean and needn't be a level. Weight in a distant band can pull a mark far out, and the centre too.", "The shares of the highest filled and the lowest empty state are means over any states that are degenerate with them. Those within 0.3 eV can differ, since a flatter band nearby can outweigh that state.", "The rest of the states lies in shells that aren't named, such as most elements' outer s, or in no orbital, as between the atoms. Most metals' empty p shells aren't projected on, so their neighbours' counts and shares take in part of that weight.", "The d shell of Y is wide enough to take in part of the neighbours' states, so its weight in the filled states can be too high.", "These states are calculated without spin–orbit coupling, which would split In 5p and Se 4p.", "The remaining notes are on the crystal's structure and ground state.", "The gap in r²SCAN+rVV10 is typically 20 to 30% too narrow, by our tests."], "values": {"filled_shells": {"Y 4d": {"electrons_per_atom": 1.8, "centre_eV": null, "lower_mark_eV": null, "upper_mark_eV": -1.3}, "In 5s": {"electrons_per_atom": 1.9, "centre_eV": -3.04, "lower_mark_eV": -5.0, "upper_mark_eV": -0.6}, "In 5p": {"electrons_per_atom": 0.9, "centre_eV": null, "lower_mark_eV": null, "upper_mark_eV": -1.7}, "Se 4p": {"electrons_per_atom": 4.9, "centre_eV": -2.32, "lower_mark_eV": -4.1, "upper_mark_eV": -1.0}}, "shares_within_0.3_eV_of_the_valence_band_top_percent": {"Se 4p": 68, "In 5s": 26, "Y 4d": 2, "In 5p": 1, "the rest": 3}, "shares_within_0.3_eV_of_the_conduction_band_bottom_percent": {"Y 4d": 46, "In 5p": 34, "Se 4p": 7, "the rest": 12}, "shares_of_the_highest_filled_state_percent": {"Se 4p": 67, "In 5s": 29, "the rest": 3}, "shares_of_the_lowest_empty_state_percent": {"Y 4d": 43, "In 5p": 37, "Se 4p": 7, "the rest": 13}}, "structure": {"cell": {"a": 4.174, "b": 14.069, "c": 11.097}, "sites": [["Y", "4a", 0, 0, 0], ["Mg", "4c", 0, 0.4522, 0.25], ["In", "4c", 0, 0.7398, 0.25], ["Se", "4c", 0, 0.063, 0.25], ["Se", "8f", 0, 0.3659, 0.0519]], "relaxed_in": "r²SCAN+rVV10", "starting_structure": "a calculated one from the Open Quantum Materials Database"}, "ground_state": {"method": "r²SCAN+rVV10", "program": "our DFT code", "energy_above_hull_meV_per_atom": 111, "magnetic_order": "none"}, "notes_on_the_results": {"notes": ["Part of Y 4d lies far down, among the s bands, which pull its lower mark down to −11.1 eV, and can pull its centre too, which comes out at −3.32 eV, so neither is given as a value.", "Part of In 5p lies far down, among the s bands, which pull its lower mark down to −12.5 eV, and can pull its centre too, which comes out at −4.25 eV, so neither is given as a value."]}, "run_times": {"this_property": ["Our DFT code, r²SCAN+rVV10 single point with density of states (12 atoms, 108 k-points, 980-point k-mesh for the density of states): 33 s on 16 vCPUs (AMD EPYC)."]}}